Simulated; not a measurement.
{"material": "I4/mmm MoSi₂(001) on Fm-3m CoSi₂(111)", "family": "joints between two conductors", "design": {"substrate": "CoSi2", "film": "MoSi2", "fit": 1}, "method": "One abrupt interface between two stoichiometric slabs in vacuum, at 0 K, with the film strained to the substrate. Indices are on the axes of each space group's standard setting. Each crystal was relaxed beforehand in r²SCAN+rVV10 in VASP. The learned potential PET-MAD ranked its faces and endings, and with D3 chose the arrangement, and but for magnetic metals and some other magnets set the film's thinning and inner displacements and each slab's far face, which DFT holds as they are. r²SCAN+rVV10 in our DFT code (PAW, 480 eV, dipole correction) relaxed up to 6 Å on each side of the interface, and the same atoms of each slab alone, for up to three pairs of endings. The values are those of the pair with the highest work of separation less the cost of its two cuts, which is the potential's less what the bare slabs gain in DFT.", "check_against_measurements": {"summary": "The works were compared with published values for 30 pairs. The 6 pairs of solid elements, whose values rest on estimated surface energies, were 0.27 J/m² off (root mean square), but the 24 of a metal on a carbide, nitride or boride, mostly measured as liquid drops and then raised by 28% (the median by which the solid metals' calculated surface energies exceed their liquids' measured surface tensions), were 1.3 J/m² too high on average, and their differences hardly beat predicting none (1.15 against 1.26 J/m²). The work functions of 41 faces, nearly all of elements, were 0.31 eV off, and 0.11 eV too low on average. Works between other compounds, and the distance, are unchecked. About a fifth of the library was added after this comparison: most of its magnets, ordered alloys and semimetals, every crystal of over 24 atoms, and those with Pr, Nd or a noble gas.", "properties": {"work of separation": {"bar": "missed, with an error in a change of 1.18 J/m², against a bar of 0.45 and 1.44 for predicting no change", "least_change_taken_as_resolved": "1.45 J/m²"}, "contact potential": {"bar": "missed, with an error in a change of 0.41 eV, against a bar of 0.30 and 0.82 for predicting no change", "least_change_taken_as_resolved": "0.45 eV"}}}, "warnings": ["Nothing tests how far the two crystals would react in time, or whether this interface could be grown. Other faces, endings or oxygen contents can give very different values."], "substrate": {"formula": "CoSi2", "space_group": "Fm-3m", "lattice_lengths_A": [5.308, 5.308, 5.308], "face": "(111)", "cells_in_the_ending": 1, "outer_planes_before_relaxing": "Si, Co at 0.8 Å, Si at 1.5 Å", "on_the_relaxed_bare_face": "each element's outermost atom lies at a depth of 0.0 Å for Si and 0.6 Å for Co", "bare_work_function_eV": 5.23}, "film": {"formula": "MoSi2", "space_group": "I4/mmm", "lattice_lengths_A": [3.198, 3.198, 7.817], "face": "(001)", "cells_in_the_ending": 1, "outer_planes_before_relaxing": "Si, Mo at 1.3 Å, Si at 2.6 Å", "on_the_relaxed_bare_face": "each element's outermost atom lies at a depth of 0.0 Å for Si and 1.2 Å for Mo", "note": "The lattice lengths are the unstrained crystal's, and the bare levels the strained film's.", "bare_work_function_eV": 4.62}, "fit": "6 cells of MoSi₂(001) on 5 of CoSi₂(111), with [010] along [1-21], in 61.0 Å² and 114 atoms; the film is strained by +1.6% and −2.2% in the plane and +0.4% along its normal", "values": {"work_of_separation_J_per_m2": 3.21, "shortest_distance_across_A": 2.3, "contact_potential_eV": -0.61}, "standard_errors": {}, "definitions": {"work_of_separation_J_per_m2": "The energy to part the interface into two relaxed slabs, with the film still strained.", "shortest_distance_across_A": "The shortest distance between an atom of the substrate and one of the film.", "contact_potential_eV": "The film's work function less the substrate's, on the bare faces that join."}, "search": ["the learned potential PET-MAD, with D3's dispersion, relaxed 32 placings, and has a work of separation of 3.02 J/m² for this one", "CoSi₂ ends, before relaxing and in one cell of its face, in Si, Co at 0.8 Å, Si at 1.5 Å", "MoSi₂ ends, before relaxing and in one cell of its face, in Si, Mo at 1.3 Å, Si at 2.6 Å"], "other_endings": [], "bonding": "shortest distance across 2.30 Å (Si–Co, the film's atom first); contacts within 1.17 times their covalent radii and 0.7 Å of both atoms' shortest: Si–Co 9.8 per nm² at 2.30–2.43 Å, Si–Si 16.4 per nm² at 2.35–2.57 Å, Mo–Si 8.2 per nm² at 2.82–2.96 Å", "structure": {"cell_A": [[0.0, 6.501, 0.0], [-9.383, -3.25, 0.0], [0.0, 0.0, 35.84]], "symbols": "Si Co Si Si Co Si Si Co Si Si Co Si Si Co Si Si Co Si Si Co Si Si Co Si Si Co Si Si Co Si Si Co Si Si Co Si Si Co Si Si Co Si Si Co Si Si Co Si Si Co Si Si Co Si Si Co Si Si Co Si Si Mo Si Si Mo Si Si Mo Si Si Mo Si Si Mo Si Si Mo Si Si Mo Si Si Mo Si Si Mo Si Si Mo Si Si Mo Si Si Mo Si Si Mo Si Si Mo Si Si Mo Si Si Mo Si Si Mo Si Si Mo Si", "substrate_atoms": 60, "positions_from_the_learned_potential_A": [[-7.51, 2.17, 6.8], [-7.51, -0.0, 7.42], [-5.63, 1.08, 8.2], [-7.51, 0.0, 9.72], [-5.64, 1.08, 10.49], [-7.51, 2.17, 11.26], [-5.65, 1.09, 12.79], [-7.53, 2.19, 13.61], [-7.51, -0.02, 14.25], [-7.51, 2.2, 15.86], [-7.58, -0.0, 16.52], [-5.78, 1.1, 17.3], [-3.76, 2.17, 6.8], [-3.76, -0.0, 7.42], [-1.88, 1.08, 8.2], [-3.76, 0.0, 9.72], [-1.88, 1.08, 10.49], [-3.76, 2.17, 11.26], [-1.89, 1.08, 12.77], [-3.77, 2.17, 13.53], [-3.77, 0.01, 14.28], [-3.74, 2.17, 15.77], [-3.86, -0.01, 16.6], [-2.06, 1.16, 17.3], [-5.64, -1.08, 6.8], [-5.63, 3.25, 7.42], [-3.76, 4.33, 8.2], [-5.63, 3.25, 9.72], [-3.76, 4.33, 10.49], [-5.63, -1.08, 11.26], [-3.73, 4.34, 12.78], [-5.62, -1.09, 13.52], [-5.62, 3.26, 14.31], [-5.65, -1.09, 15.77], [-5.52, 3.27, 16.67], [-3.58, 4.36, 17.31], [-0.01, 2.17, 6.8], [-0.0, 6.5, 7.42], [-7.51, -2.17, 8.2], [-0.0, 0.0, 9.72], [-7.51, -2.17, 10.49], [-0.0, 2.17, 11.26], [-7.5, -2.17, 12.77], [-0.01, 2.11, 13.55], [-9.38, -3.25, 14.34], [-9.38, -1.17, 15.82], [-0.0, 0.02, 17.04], [-7.37, -2.08, 17.28], [-1.88, 5.42, 6.8], [-1.88, 3.25, 7.42], [-0.0, 4.33, 8.2], [-1.88, 3.25, 9.72], [-0.01, 4.33, 10.49], [-1.88, 5.42, 11.26], [-9.38, 1.06, 12.79], [-1.85, 5.44, 13.6], [-1.87, 3.24, 14.25], [-1.86, 5.44, 15.85], [-1.8, 3.23, 16.53], [-9.38, 1.04, 17.35], [-7.77, 2.88, 29.04], [-6.21, 1.26, 27.79], [-7.78, 2.88, 26.54], [-9.34, -1.99, 25.23], [-7.78, 2.89, 23.96], [-6.21, 1.26, 22.67], [-7.78, 2.89, 21.4], [-6.2, 1.26, 20.1], [-7.9, 2.79, 18.92], [-7.77, -0.37, 29.04], [-6.21, -1.99, 27.79], [-7.78, -0.37, 26.54], [-9.34, 1.26, 25.23], [-7.78, -0.36, 23.96], [-6.21, -1.98, 22.66], [-7.77, -0.38, 21.38], [-6.24, -1.98, 20.06], [-7.71, -0.22, 18.8], [-1.52, -0.37, 29.04], [-9.34, 1.26, 27.79], [-1.52, -0.37, 26.54], [-3.09, 1.26, 25.23], [-1.52, -0.36, 23.96], [-9.34, 1.25, 22.69], [-1.52, -0.36, 21.41], [-9.34, 1.2, 20.16], [-1.42, -0.44, 18.93], [-1.52, 2.88, 29.04], [-9.34, -1.99, 27.79], [-1.52, 2.88, 26.54], [-3.09, 4.51, 25.23], [-1.52, 2.89, 23.96], [-9.34, -1.99, 22.67], [-1.52, 2.87, 21.39], [-9.34, -1.99, 20.12], [-1.61, 3.02, 18.8], [-4.65, -0.37, 29.04], [-3.08, 4.51, 27.79], [-4.65, -0.37, 26.54], [-6.21, 1.26, 25.23], [-4.65, -0.36, 23.96], [-3.09, 4.51, 22.67], [-4.65, -0.36, 21.37], [-3.1, 4.53, 20.1], [-4.54, -0.33, 18.82], [-4.65, 2.88, 29.04], [-3.08, 1.26, 27.79], [-4.65, 2.88, 26.54], [-6.21, -1.99, 25.23], [-4.65, 2.89, 23.96], [-3.09, 1.27, 22.67], [-4.65, 2.9, 21.37], [-3.05, 1.28, 20.1], [-4.71, 2.87, 18.85]], "relaxed_positions_A": [[-7.51, 2.17, 6.8], [-7.51, -0.0, 7.42], [-5.63, 1.08, 8.2], [-7.51, 0.0, 9.72], [-5.64, 1.08, 10.49], [-7.51, 2.17, 11.26], [-5.64, 1.08, 12.79], [-7.52, 2.17, 13.6], [-7.5, -0.02, 14.28], [-7.49, 2.17, 15.87], [-7.55, -0.05, 16.57], [-5.78, 1.11, 17.36], [-3.76, 2.17, 6.8], [-3.76, -0.0, 7.42], [-1.88, 1.08, 8.2], [-3.76, 0.0, 9.72], [-1.88, 1.08, 10.49], [-3.76, 2.17, 11.26], [-1.86, 1.06, 12.78], [-3.74, 2.15, 13.52], [-3.76, -0.01, 14.29], [-3.7, 2.13, 15.76], [-3.87, -0.03, 16.61], [-2.09, 1.14, 17.37], [-5.64, -1.08, 6.8], [-5.63, 3.25, 7.42], [-3.76, 4.33, 8.2], [-5.63, 3.25, 9.72], [-3.76, 4.33, 10.49], [-5.63, -1.08, 11.26], [-3.72, 4.33, 12.79], [-5.62, -1.11, 13.52], [-5.6, 3.24, 14.29], [-5.64, -1.12, 15.76], [-5.47, 3.23, 16.61], [-3.55, 4.36, 17.37], [-0.01, 2.17, 6.8], [-0.0, 6.5, 7.42], [-7.51, -2.17, 8.2], [-0.0, 0.0, 9.72], [-7.51, -2.17, 10.49], [-0.0, 2.17, 11.26], [-7.5, -2.19, 12.77], [0.01, 2.11, 13.57], [-9.37, -3.27, 14.39], [-9.36, -1.19, 15.85], [0.02, -0.01, 17.08], [-7.26, -2.11, 17.37], [-1.88, 5.42, 6.8], [-1.88, 3.25, 7.42], [-0.0, 4.33, 8.2], [-1.88, 3.25, 9.72], [-0.01, 4.33, 10.49], [-1.88, 5.42, 11.26], [-9.37, 1.05, 12.8], [-1.84, 5.42, 13.6], [-1.86, 3.23, 14.28], [-1.86, 5.42, 15.87], [-1.79, 3.2, 16.56], [-9.36, 1.01, 17.39], [-7.79, 2.93, 29.17], [-6.23, 1.3, 27.92], [-7.79, 2.93, 26.67], [-9.35, -1.94, 25.36], [-7.79, 2.93, 24.09], [-6.23, 1.31, 22.78], [-7.78, 2.94, 21.49], [-6.23, 1.32, 20.14], [-7.93, 2.85, 19.0], [-7.79, -0.32, 29.17], [-6.23, -1.95, 27.92], [-7.79, -0.32, 26.67], [-9.35, 1.31, 25.36], [-7.79, -0.32, 24.09], [-6.22, -1.94, 22.77], [-7.78, -0.34, 21.47], [-6.25, -1.92, 20.15], [-7.7, -0.21, 18.85], [-1.53, -0.32, 29.17], [-9.35, 1.3, 27.92], [-1.53, -0.32, 26.67], [-3.1, 1.31, 25.36], [-1.53, -0.32, 24.09], [-9.35, 1.3, 22.8], [-1.54, -0.31, 21.49], [-9.36, 1.23, 20.23], [-1.4, -0.4, 19.01], [-1.53, 2.93, 29.17], [-9.35, -1.95, 27.92], [-1.53, 2.93, 26.67], [-3.1, 4.56, 25.36], [-1.53, 2.93, 24.09], [-9.35, -1.94, 22.78], [-1.54, 2.91, 21.47], [-9.35, -1.95, 20.21], [-1.63, 3.04, 18.85], [-4.66, -0.32, 29.17], [-3.1, 4.55, 27.92], [-4.66, -0.32, 26.67], [-6.23, 1.31, 25.36], [-4.66, -0.32, 24.09], [-3.1, 4.56, 22.78], [-4.67, -0.31, 21.44], [-3.1, 4.57, 20.14], [-4.54, -0.31, 18.86], [-4.66, 2.93, 29.17], [-3.1, 1.3, 27.92], [-4.66, 2.93, 26.67], [-6.23, -1.94, 25.36], [-4.66, 2.93, 24.09], [-3.1, 1.31, 22.77], [-4.65, 2.94, 21.44], [-3.07, 1.33, 20.15], [-4.78, 2.94, 18.87]], "largest_force_eV_per_A": 0.05}, "run_times": ["structure search with the learned potential PET-MAD and D3 (114 atoms): 271 s on 16 vCPUs (AMD EPYC).", "r²SCAN+rVV10 relaxation of a slab in our DFT code, 3 runs (54 to 114 atoms): 42 to 164 s each on 16 vCPUs (AMD EPYC).", "r²SCAN+rVV10 single point of a slab in our DFT code, 3 runs (54 to 114 atoms): 54 to 220 s each on 16 vCPUs (AMD EPYC, Intel Xeon)."]}